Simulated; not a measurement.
{"material": "amorphous ScSmO₃ on GaN", "family": "amorphous insulators on GaN and silicon carbide", "design": {"channel": "GaN", "host": "Sc", "guest": "Sm", "share": 0.5, "nitrogen": 0}, "what": "one periodic stack of amorphous ScSmO₃ and GaN(0001), with two interfaces", "formula": "Ga120Sc21Sm21H18N120O72", "method": "Quenched from the melt with the learned potential PET-MAD, and partly relaxed in r²SCAN (our DFT code) with the channel's inner planes held. The barriers use this stack's line-up, HSE06 edges for the channel, and dielectric-dependent PBE0 edges for the vibrating glass. The channel is two mirrored halves, whose backs are capped with hydrogen and face each other across a gap.", "check_against_measurements": {"summary": "Barriers for holes were compared with 18 photoemission values from three groups, mostly of simple oxides on GaN. A change of insulator within one group's values was 0.63 eV off, against 1.03 eV for predicting no change, but among the metal oxides alone it was hardly better than predicting no change. Barriers for electrons failed the same check (1.6 eV off, no better than no change), and oxynitrides, the interface's own dipole and the other properties are unchecked.", "properties": {"barrier for holes": {"bar": "missed, with an error in a change of 0.63 eV, where 0.5 was allowed and predicting no change gives 1.03", "least_change_taken_as_resolved": "0.65 eV"}}, "failed": {"barrier for electrons": "an error in a change of 1.63 eV, against a bar of 0.50 and 1.60 for predicting no change"}}, "known_limit": "Against 12 measured cases on GaN and SiC, ten of this method's conduction edges were within about 0.8 eV, as often high as low. MgO's was about 3 eV too low, and that of an oxide of Al and Ti 1.5 eV too high. So a change in the barrier for electrons between insulators was no better than predicting none. Where our DFT code holds a lanthanide's 4f shell in the core, it uses pslibrary's PAW files with an added f projector. That projector was set by agreement with VASP, so a repeat in VASP isn't wholly independent.", "caveats": ["The learned potential treated Sm as Y. DFT has Sm with its 4f shell in the core, so the edges leave out any 4f levels.", "By our own rule, a cell is partly crystallised if its cations' strongest Bragg peak is over half a perfect crystal's. Glassy ones have 0.15 to 0.4 of it, and some lie between.", "The hybrid's gaps of these glasses can miss those of real films by about 2 eV either way. Silica's is 9.9 eV against a measured 8.9 (Afanas'ev and Stesmans, 2000), and MgO's barriers on GaN are 2.3 eV for holes and 0.1 for electrons, against a measured 1.2 and 2.8 (Supardan and colleagues, 2019)."], "quench_ps": 13.8, "partly_crystallised": false, "strongest_bragg_peak_of_the_cations": 0.216, "barriers_ev": {"electrons": 1.346, "holes": 1.083}, "r2scan_gap_at_one_k_point_ev": 2.174, "largest_force_left_ev_angstrom": 0.481, "structure_from_learned_potential": {"lattice_angstrom": [[9.567, 5.524, 0.0], [-9.567, 5.524, 0.0], [0.0, 0.0, 45.382]], "sites_fractional": [["Ga", 0.991, 0.4922, 0.619], ["Ga", 0.1674, 0.8333, 0.6221], ["Ga", 0.0005, 0.0001, 0.6182], ["Ga", 0.1677, 0.3355, 0.6178], ["Ga", 0.3319, 0.6695, 0.6201], ["Ga", 0.3326, 0.1675, 0.6177], ["Ga", 0.5022, 0.5041, 0.6176], ["Ga", 0.667, 0.836, 0.6203], ["Ga", 0.5023, 0.0054, 0.62], ["Ga", 0.6652, 0.339, 0.6164], ["Ga", 0.8397, 0.6722, 0.6175], ["Ga", 0.8378, 0.1655, 0.6177], ["N", 0.1624, 0.6644, 0.6063], ["N", 0.3328, 0.9984, 0.6052], ["N", 0.1654, 0.1671, 0.6039], ["N", 0.335, 0.5051, 0.6047], ["N", 0.4993, 0.8359, 0.6056], ["N", 0.4967, 0.3349, 0.6035], ["N", 0.6704, 0.6717, 0.6046], ["N", 0.8336, 0.9975, 0.6039], ["N", 0.6693, 0.1704, 0.605], ["N", 0.8332, 0.5033, 0.6031], ["N", 0.0062, 0.8372, 0.6046], ["N", 0.0013, 0.3332, 0.6036], ["Ga", 0.1661, 0.6667, 0.5623], ["Ga", 0.3329, 0.9989, 0.5619], ["Ga", 0.1663, 0.1666, 0.561], ["Ga", 0.3335, 0.5011, 0.5614], ["Ga", 0.4999, 0.8336, 0.562], ["Ga", 0.4992, 0.3335, 0.5607], ["Ga", 0.6675, 0.6679, 0.5614], ["Ga", 0.8332, 0.9991, 0.5611], ["Ga", 0.6668, 0.1666, 0.5614], ["Ga", 0.8339, 0.5007, 0.5606], ["Ga", 0.0017, 0.8341, 0.5614], ["Ga", 0.0003, 0.3335, 0.5609], ["N", 0.0, 0.5, 0.5469], ["N", 0.1667, 0.8333, 0.5469], ["N", 0.0, 0.0, 0.5469], ["N", 0.1667, 0.3333, 0.5469], ["N", 0.3333, 0.6667, 0.5469], ["N", 0.3333, 0.1667, 0.5469], ["N", 0.5, 0.5, 0.5469], ["N", 0.6667, 0.8333, 0.5469], ["N", 0.5, 0.0, 0.5469], ["N", 0.6667, 0.3333, 0.5469], ["N", 0.8333, 0.6667, 0.5469], ["N", 0.8333, 0.1667, 0.5469], ["Ga", 0.0, 0.5, 0.5038], ["Ga", 0.1667, 0.8333, 0.5038], ["Ga", 0.0, 0.0, 0.5038], ["Ga", 0.1667, 0.3333, 0.5038], ["Ga", 0.3333, 0.6667, 0.5038], ["Ga", 0.3333, 0.1667, 0.5038], ["Ga", 0.5, 0.5, 0.5038], ["Ga", 0.6667, 0.8333, 0.5038], ["Ga", 0.5, 0.0, 0.5038], ["Ga", 0.6667, 0.3333, 0.5038], ["Ga", 0.8333, 0.6667, 0.5038], ["Ga", 0.8333, 0.1667, 0.5038], ["N", 0.1667, 0.6667, 0.4897], ["N", 0.3333, 1.0, 0.4897], ["N", 0.1667, 0.1667, 0.4897], ["N", 0.3333, 0.5, 0.4897], ["N", 0.5, 0.8333, 0.4897], ["N", 0.5, 0.3333, 0.4897], ["N", 0.6667, 0.6667, 0.4897], ["N", 0.8333, 1.0, 0.4897], ["N", 0.6667, 0.1667, 0.4897], ["N", 0.8333, 0.5, 0.4897], ["N", 0.0, 0.8333, 0.4897], ["N", 1.0, 0.3333, 0.4897], ["Ga", 0.1667, 0.6667, 0.4466], ["Ga", 0.3333, 1.0, 0.4466], ["Ga", 0.1667, 0.1667, 0.4466], ["Ga", 0.3333, 0.5, 0.4466], ["Ga", 0.5, 0.8333, 0.4466], ["Ga", 0.5, 0.3333, 0.4466], ["Ga", 0.6667, 0.6667, 0.4466], ["Ga", 0.8333, 1.0, 0.4466], ["Ga", 0.6667, 0.1667, 0.4466], ["Ga", 0.8333, 0.5, 0.4466], ["Ga", 0.0, 0.8333, 0.4466], ["Ga", 1.0, 0.3333, 0.4466], ["N", 0.0, 0.5, 0.4325], ["N", 0.1667, 0.8333, 0.4325], ["N", 0.0, 0.0, 0.4325], ["N", 0.1667, 0.3333, 0.4325], ["N", 0.3333, 0.6667, 0.4325], ["N", 0.3333, 0.1667, 0.4325], ["N", 0.5, 0.5, 0.4325], ["N", 0.6667, 0.8333, 0.4325], ["N", 0.5, 0.0, 0.4325], ["N", 0.6667, 0.3333, 0.4325], ["N", 0.8333, 0.6667, 0.4325], ["N", 0.8333, 0.1667, 0.4325], ["Ga", 0.0, 0.5, 0.3893], ["Ga", 0.1667, 0.8333, 0.3893], ["Ga", 0.0, 0.0, 0.3893], ["Ga", 0.1667, 0.3333, 0.3893], ["Ga", 0.3333, 0.6667, 0.3893], ["Ga", 0.3333, 0.1667, 0.3893], ["Ga", 0.5, 0.5, 0.3893], ["Ga", 0.6667, 0.8333, 0.3893], ["Ga", 0.5, 0.0, 0.3893], ["Ga", 0.6667, 0.3333, 0.3893], ["Ga", 0.8333, 0.6667, 0.3893], ["Ga", 0.8333, 0.1667, 0.3893], ["N", 0.1667, 0.6667, 0.3752], ["N", 0.3333, 1.0, 0.3752], ["N", 0.1667, 0.1667, 0.3752], ["N", 0.3333, 0.5, 0.3752], ["N", 0.5, 0.8333, 0.3752], ["N", 0.5, 0.3333, 0.3752], ["N", 0.6667, 0.6667, 0.3752], ["N", 0.8333, 1.0, 0.3752], ["N", 0.6667, 0.1667, 0.3752], ["N", 0.8333, 0.5, 0.3752], ["N", 0.0, 0.8333, 0.3752], ["N", 1.0, 0.3333, 0.3752], ["H", 0.3333, 1.0, 0.3528], ["H", 0.1667, 0.1667, 0.3528], ["H", 0.3333, 0.5, 0.3528], ["H", 0.5, 0.8333, 0.3528], ["H", 0.6667, 0.6667, 0.3528], ["H", 0.6667, 0.1667, 0.3528], ["H", 0.8333, 0.5, 0.3528], ["H", 0.0, 0.8333, 0.3528], ["H", 1.0, 0.3333, 0.3528], ["Ga", 0.0014, 0.4998, 0.9997], ["Ga", 0.1668, 0.8456, 0.0022], ["Ga", 0.013, 0.9968, 0.0024], ["Ga", 0.1672, 0.3293, 0.9978], ["Ga", 0.3324, 0.6617, 0.9977], ["Ga", 0.3197, 0.1518, 0.0027], ["Ga", 0.4999, 0.4966, 0.9981], ["Ga", 0.6663, 0.8303, 0.9983], ["Ga", 0.5031, 0.9978, 0.9997], ["Ga", 0.6683, 0.3325, 0.9982], ["Ga", 0.8291, 0.6607, 0.0011], ["Ga", 0.8389, 0.1665, 0.9991], ["N", 0.1689, 0.6733, 0.012], ["N", 0.3394, 0.9986, 0.0158], ["N", 0.166, 0.1705, 0.0163], ["N", 0.332, 0.4955, 0.0129], ["N", 0.5004, 0.8295, 0.0134], ["N", 0.4939, 0.3247, 0.012], ["N", 0.6631, 0.6635, 0.014], ["N", 0.8389, 0.9961, 0.0121], ["N", 0.6708, 0.1655, 0.0132], ["N", 0.8329, 0.4963, 0.0145], ["N", 0.9941, 0.8246, 0.0161], ["N", 0.0044, 0.3338, 0.0137], ["Ga", 0.1674, 0.6673, 0.0564], ["Ga", 0.3348, 0.9998, 0.0584], ["Ga", 0.1667, 0.1685, 0.0585], ["Ga", 0.3331, 0.4991, 0.0562], ["Ga", 0.4999, 0.8324, 0.0565], ["Ga", 0.4999, 0.333, 0.0563], ["Ga", 0.6658, 0.6665, 0.0569], ["Ga", 0.8334, 0.9993, 0.0565], ["Ga", 0.6675, 0.167, 0.0565], ["Ga", 0.8334, 0.4992, 0.0571], ["Ga", 0.9988, 0.8317, 0.0585], ["Ga", 0.001, 0.3332, 0.0567], ["N", 0.0, 0.5, 0.0713], ["N", 0.1667, 0.8333, 0.0713], ["N", 0.0, 0.0, 0.0713], ["N", 0.1667, 0.3333, 0.0713], ["N", 0.3333, 0.6667, 0.0713], ["N", 0.3333, 0.1667, 0.0713], ["N", 0.5, 0.5, 0.0713], ["N", 0.6667, 0.8333, 0.0713], ["N", 0.5, 0.0, 0.0713], ["N", 0.6667, 0.3333, 0.0713], ["N", 0.8333, 0.6667, 0.0713], ["N", 0.8333, 0.1667, 0.0713], ["Ga", 0.0, 0.5, 0.1145], ["Ga", 0.1667, 0.8333, 0.1145], ["Ga", 0.0, 0.0, 0.1145], ["Ga", 0.1667, 0.3333, 0.1145], ["Ga", 0.3333, 0.6667, 0.1145], ["Ga", 0.3333, 0.1667, 0.1145], ["Ga", 0.5, 0.5, 0.1145], ["Ga", 0.6667, 0.8333, 0.1145], ["Ga", 0.5, 0.0, 0.1145], ["Ga", 0.6667, 0.3333, 0.1145], ["Ga", 0.8333, 0.6667, 0.1145], ["Ga", 0.8333, 0.1667, 0.1145], ["N", 0.1667, 0.6667, 0.1286], ["N", 0.3333, 1.0, 0.1286], ["N", 0.1667, 0.1667, 0.1286], ["N", 0.3333, 0.5, 0.1286], ["N", 0.5, 0.8333, 0.1286], ["N", 0.5, 0.3333, 0.1286], ["N", 0.6667, 0.6667, 0.1286], ["N", 0.8333, 1.0, 0.1286], ["N", 0.6667, 0.1667, 0.1286], ["N", 0.8333, 0.5, 0.1286], ["N", 0.0, 0.8333, 0.1286], ["N", 1.0, 0.3333, 0.1286], ["Ga", 0.1667, 0.6667, 0.1717], ["Ga", 0.3333, 1.0, 0.1717], ["Ga", 0.1667, 0.1667, 0.1717], ["Ga", 0.3333, 0.5, 0.1717], ["Ga", 0.5, 0.8333, 0.1717], ["Ga", 0.5, 0.3333, 0.1717], ["Ga", 0.6667, 0.6667, 0.1717], ["Ga", 0.8333, 1.0, 0.1717], ["Ga", 0.6667, 0.1667, 0.1717], ["Ga", 0.8333, 0.5, 0.1717], ["Ga", 0.0, 0.8333, 0.1717], ["Ga", 1.0, 0.3333, 0.1717], ["N", 0.0, 0.5, 0.1858], ["N", 0.1667, 0.8333, 0.1858], ["N", 0.0, 0.0, 0.1858], ["N", 0.1667, 0.3333, 0.1858], ["N", 0.3333, 0.6667, 0.1858], ["N", 0.3333, 0.1667, 0.1858], ["N", 0.5, 0.5, 0.1858], ["N", 0.6667, 0.8333, 0.1858], ["N", 0.5, 0.0, 0.1858], ["N", 0.6667, 0.3333, 0.1858], ["N", 0.8333, 0.6667, 0.1858], ["N", 0.8333, 0.1667, 0.1858], ["Ga", 0.0, 0.5, 0.2289], ["Ga", 0.1667, 0.8333, 0.2289], ["Ga", 0.0, 0.0, 0.2289], ["Ga", 0.1667, 0.3333, 0.2289], ["Ga", 0.3333, 0.6667, 0.2289], ["Ga", 0.3333, 0.1667, 0.2289], ["Ga", 0.5, 0.5, 0.2289], ["Ga", 0.6667, 0.8333, 0.2289], ["Ga", 0.5, 0.0, 0.2289], ["Ga", 0.6667, 0.3333, 0.2289], ["Ga", 0.8333, 0.6667, 0.2289], ["Ga", 0.8333, 0.1667, 0.2289], ["N", 0.1667, 0.6667, 0.243], ["N", 0.3333, 1.0, 0.243], ["N", 0.1667, 0.1667, 0.243], ["N", 0.3333, 0.5, 0.243], ["N", 0.5, 0.8333, 0.243], ["N", 0.5, 0.3333, 0.243], ["N", 0.6667, 0.6667, 0.243], ["N", 0.8333, 1.0, 0.243], ["N", 0.6667, 0.1667, 0.243], ["N", 0.8333, 0.5, 0.243], ["N", 0.0, 0.8333, 0.243], ["N", 1.0, 0.3333, 0.243], ["H", 0.3333, 1.0, 0.2655], ["H", 0.1667, 0.1667, 0.2655], ["H", 0.3333, 0.5, 0.2655], ["H", 0.5, 0.8333, 0.2655], ["H", 0.6667, 0.6667, 0.2655], ["H", 0.6667, 0.1667, 0.2655], ["H", 0.8333, 0.5, 0.2655], ["H", 0.0, 0.8333, 0.2655], ["H", 1.0, 0.3333, 0.2655], ["O", 0.3874, 0.9271, 0.7204], ["Sm", 0.3408, 0.465, 0.927], ["Sc", 0.9956, 0.8338, 0.6879], ["O", 0.1042, 0.2996, 0.7626], ["Sm", 0.1523, 0.0801, 0.9289], ["O", 0.8453, 0.3485, 0.9096], ["O", 0.9443, 0.4443, 0.7879], ["Sc", 0.0601, 0.3515, 0.8032], ["O", 0.6626, 0.3619, 0.6569], ["O", 0.9561, 0.7886, 0.8292], ["Sm", 0.5738, 0.1773, 0.9287], ["O", 0.8338, 0.8356, 0.7088], ["O", 0.1498, 0.6695, 0.8319], ["O", 0.2531, 0.1845, 0.8291], ["Sm", 0.5826, 0.0955, 0.7452], ["O", 0.3537, 0.221, 0.77], ["O", 0.2655, 0.4809, 0.8041], ["O", 0.0139, 0.6925, 0.7212], ["O", 0.9532, 0.1838, 0.8968], ["Sc", 0.4997, 0.3467, 0.7385], ["Sc", 0.3844, 0.118, 0.807], ["O", 0.5221, 0.5247, 0.6585], ["O", 0.7611, 0.8295, 0.8555], ["O", 0.4874, 0.9928, 0.9597], ["Sm", 0.307, 0.5596, 0.7548], ["O", 0.0119, 0.145, 0.7125], ["Sc", 0.3403, 0.1388, 0.8753], ["O", 0.6267, 0.0209, 0.9071], ["O", 0.5304, 0.67, 0.9068], ["Sm", 0.7503, 0.2544, 0.6806], ["O", 0.0042, 0.4886, 0.9596], ["Sm", 0.7192, 0.2846, 0.8047], ["O", 0.3628, 0.0092, 0.8465], ["O", 0.2208, 0.9263, 0.7955], ["Sc", 0.3688, 0.0533, 0.6874], ["O", 0.6777, 0.3485, 0.9583], ["Sc", 0.9662, 0.6065, 0.8149], ["O", 0.7387, 0.1463, 0.84], ["O", 0.2729, 0.7291, 0.7674], ["Sm", 0.9375, 0.8091, 0.8804], ["O", 0.1876, 0.3353, 0.6582], ["O", 0.2969, 0.2937, 0.894], ["O", 0.5149, 0.0539, 0.792], ["Sc", 0.6858, 0.5306, 0.6764], ["O", 0.9194, 0.9036, 0.9224], ["Sc", 0.7567, 0.712, 0.8147], ["O", 0.7123, 0.0556, 0.7128], ["Sm", 0.6846, 0.7115, 0.7433], ["O", 0.9742, 0.1085, 0.8202], ["Sm", 0.3389, 0.818, 0.8097], ["Sm", 0.8041, 0.0123, 0.9257], ["Sc", 0.7647, 0.0079, 0.8103], ["O", 0.0597, 0.9866, 0.7667], ["O", 0.5432, 0.8517, 0.8319], ["O", 0.8573, 0.6808, 0.6588], ["Sm", 0.1657, 0.6258, 0.8778], ["O", 0.3451, 0.0869, 0.9177], ["O", 0.1607, 0.824, 0.6638], ["Sc", 0.0068, 0.3412, 0.9339], ["O", 0.0445, 0.3728, 0.8484], ["O", 0.3327, 0.6391, 0.9578], ["Sc", 0.9246, 0.229, 0.7389], ["O", 0.828, 0.6664, 0.9611], ["O", 0.3181, 0.1576, 0.6582], ["O", 0.1618, 0.0021, 0.9745], ["O", 0.1673, 0.2941, 0.9562], ["O", 0.5057, 0.0228, 0.6612], ["Sc", 0.6777, 0.6686, 0.9358], ["Sc", 0.1655, 0.1624, 0.7446], ["O", 0.529, 0.2078, 0.7111], ["Sm", 0.5375, 0.0026, 0.8634], ["O", 0.3269, 0.6715, 0.6621], ["O", 0.0013, 0.9964, 0.6604], ["O", 0.1801, 0.0128, 0.7106], ["Sm", 0.1047, 0.6069, 0.6868], ["O", 0.7331, 0.5812, 0.8987], ["Sc", 0.8667, 0.2881, 0.8703], ["O", 0.1938, 0.5153, 0.7144], ["Sc", 0.8377, 0.4986, 0.7473], ["O", 0.5649, 0.2434, 0.8816], ["Sc", 0.5616, 0.7197, 0.8626], ["O", 0.6888, 0.5234, 0.7214], ["O", 0.7933, 0.1459, 0.776], ["Sc", 0.8367, 0.9994, 0.6853], ["O", 0.3852, 0.7847, 0.8836], ["Sm", 0.8729, 0.5385, 0.931], ["O", 0.8635, 0.1679, 0.9589], ["O", 0.3202, 0.3148, 0.7141], ["Sc", 0.0745, 0.9902, 0.8091], ["Sc", 0.6482, 0.4325, 0.863], ["O", 0.6666, 0.8566, 0.6608], ["O", 0.8237, 0.4539, 0.8438], ["Sm", 0.5022, 0.8494, 0.6888], ["Sm", 0.3466, 0.4983, 0.686], ["O", 0.5754, 0.5636, 0.8389], ["O", 0.6587, 0.8319, 0.9566], ["O", 0.4974, 0.5152, 0.7651], ["O", 0.4939, 0.6859, 0.7205], ["Sm", 0.4142, 0.4049, 0.8063], ["O", 0.8713, 0.3633, 0.7212], ["O", 0.8436, 0.1522, 0.6579], ["O", 0.1647, 0.4692, 0.9069], ["O", 0.0328, 0.6887, 0.8987], ["Sm", 0.1855, 0.8644, 0.7478], ["Sm", 0.4592, 0.8164, 0.9309], ["O", 0.954, 0.4547, 0.6588], ["O", 0.734, 0.8338, 0.787], ["O", 0.8234, 0.6152, 0.7833], ["O", 0.1185, 0.0255, 0.8795], ["Sm", 0.1133, 0.2197, 0.8632], ["Sc", 0.1675, 0.171, 0.6803], ["O", 0.517, 0.5103, 0.9576], ["O", 0.6572, 0.3231, 0.7616], ["O", 0.5449, 0.3091, 0.8238]]}, "structure_after_r2scan": {"lattice_angstrom": [[9.567, 5.524, 0.0], [-9.567, 5.524, 0.0], [0.0, 0.0, 45.382]], "sites_fractional": [["Ga", 0.9876, 0.4904, 0.6178], ["Ga", 0.1672, 0.8363, 0.6213], ["Ga", 0.9982, 0.0005, 0.6174], ["Ga", 0.1657, 0.335, 0.6169], ["Ga", 0.3298, 0.67, 0.6192], ["Ga", 0.3308, 0.1686, 0.6175], ["Ga", 0.5024, 0.5057, 0.6169], ["Ga", 0.6651, 0.8361, 0.6195], ["Ga", 0.5011, 0.007, 0.6197], ["Ga", 0.6637, 0.3425, 0.6163], ["Ga", 0.8397, 0.6723, 0.6166], ["Ga", 0.8365, 0.166, 0.6174], ["N", 0.1597, 0.6649, 0.606], ["N", 0.3326, 0.0007, 0.6049], ["N", 0.1638, 0.167, 0.6034], ["N", 0.334, 0.5055, 0.6044], ["N", 0.4977, 0.8372, 0.6052], ["N", 0.4946, 0.3356, 0.6031], ["N", 0.6708, 0.6729, 0.604], ["N", 0.8317, 0.998, 0.6034], ["N", 0.6685, 0.1731, 0.6051], ["N", 0.8316, 0.5037, 0.6022], ["N", 0.0055, 0.8386, 0.604], ["N", 0.9997, 0.3326, 0.6029], ["Ga", 0.1655, 0.6668, 0.5622], ["Ga", 0.333, 0.9994, 0.5618], ["Ga", 0.1662, 0.1665, 0.5609], ["Ga", 0.3334, 0.5011, 0.5612], ["Ga", 0.4998, 0.834, 0.5619], ["Ga", 0.4989, 0.3334, 0.5606], ["Ga", 0.6677, 0.6682, 0.5612], ["Ga", 0.833, 0.9993, 0.5609], ["Ga", 0.6667, 0.1671, 0.5616], ["Ga", 0.8335, 0.5006, 0.5602], ["Ga", 0.0016, 0.8344, 0.5612], ["Ga", 1.0, 0.3332, 0.5606], ["N", 0.0, 0.5, 0.5469], ["N", 0.1667, 0.8333, 0.5469], ["N", 0.0, 0.0, 0.5469], ["N", 0.1667, 0.3333, 0.5469], ["N", 0.3333, 0.6667, 0.5469], ["N", 0.3333, 0.1667, 0.5469], ["N", 0.5, 0.5, 0.5469], ["N", 0.6667, 0.8333, 0.5469], ["N", 0.5, 0.0, 0.5469], ["N", 0.6667, 0.3333, 0.5469], ["N", 0.8333, 0.6667, 0.5469], ["N", 0.8333, 0.1667, 0.5469], ["Ga", 0.0, 0.5, 0.5038], ["Ga", 0.1667, 0.8333, 0.5038], ["Ga", 0.0, 0.0, 0.5038], ["Ga", 0.1667, 0.3333, 0.5038], ["Ga", 0.3333, 0.6667, 0.5038], ["Ga", 0.3333, 0.1667, 0.5038], ["Ga", 0.5, 0.5, 0.5038], ["Ga", 0.6667, 0.8333, 0.5038], ["Ga", 0.5, 0.0, 0.5038], ["Ga", 0.6667, 0.3333, 0.5038], ["Ga", 0.8333, 0.6667, 0.5038], ["Ga", 0.8333, 0.1667, 0.5038], ["N", 0.1667, 0.6667, 0.4897], ["N", 0.3333, 1.0, 0.4897], ["N", 0.1667, 0.1667, 0.4897], ["N", 0.3333, 0.5, 0.4897], ["N", 0.5, 0.8333, 0.4897], ["N", 0.5, 0.3333, 0.4897], ["N", 0.6667, 0.6667, 0.4897], ["N", 0.8333, 1.0, 0.4897], ["N", 0.6667, 0.1667, 0.4897], ["N", 0.8333, 0.5, 0.4897], ["N", 0.0, 0.8333, 0.4897], ["N", 1.0, 0.3333, 0.4897], ["Ga", 0.1667, 0.6667, 0.4466], ["Ga", 0.3333, 1.0, 0.4466], ["Ga", 0.1667, 0.1667, 0.4466], ["Ga", 0.3333, 0.5, 0.4466], ["Ga", 0.5, 0.8333, 0.4466], ["Ga", 0.5, 0.3333, 0.4466], ["Ga", 0.6667, 0.6667, 0.4466], ["Ga", 0.8333, 1.0, 0.4466], ["Ga", 0.6667, 0.1667, 0.4466], ["Ga", 0.8333, 0.5, 0.4466], ["Ga", 0.0, 0.8333, 0.4466], ["Ga", 1.0, 0.3333, 0.4466], ["N", 0.0, 0.5, 0.4325], ["N", 0.1667, 0.8333, 0.4325], ["N", 0.0, 0.0, 0.4325], ["N", 0.1667, 0.3333, 0.4325], ["N", 0.3333, 0.6667, 0.4325], ["N", 0.3333, 0.1667, 0.4325], ["N", 0.5, 0.5, 0.4325], ["N", 0.6667, 0.8333, 0.4325], ["N", 0.5, 0.0, 0.4325], ["N", 0.6667, 0.3333, 0.4325], ["N", 0.8333, 0.6667, 0.4325], ["N", 0.8333, 0.1667, 0.4325], ["Ga", 0.0, 0.5, 0.3893], ["Ga", 0.1667, 0.8333, 0.3893], ["Ga", 0.0, 0.0, 0.3893], ["Ga", 0.1667, 0.3333, 0.3893], ["Ga", 0.3333, 0.6667, 0.3893], ["Ga", 0.3333, 0.1667, 0.3893], ["Ga", 0.5, 0.5, 0.3893], ["Ga", 0.6667, 0.8333, 0.3893], ["Ga", 0.5, 0.0, 0.3893], ["Ga", 0.6667, 0.3333, 0.3893], ["Ga", 0.8333, 0.6667, 0.3893], ["Ga", 0.8333, 0.1667, 0.3893], ["N", 0.1667, 0.6667, 0.3752], ["N", 0.3333, 1.0, 0.3752], ["N", 0.1667, 0.1667, 0.3752], ["N", 0.3333, 0.5, 0.3752], ["N", 0.5, 0.8333, 0.3752], ["N", 0.5, 0.3333, 0.3752], ["N", 0.6667, 0.6667, 0.3752], ["N", 0.8333, 1.0, 0.3752], ["N", 0.6667, 0.1667, 0.3752], ["N", 0.8333, 0.5, 0.3752], ["N", 0.0, 0.8333, 0.3752], ["N", 1.0, 0.3333, 0.3752], ["H", 0.3333, 1.0, 0.3528], ["H", 0.1667, 0.1667, 0.3528], ["H", 0.3333, 0.5, 0.3528], ["H", 0.5, 0.8333, 0.3528], ["H", 0.6667, 0.6667, 0.3528], ["H", 0.6667, 0.1667, 0.3528], ["H", 0.8333, 0.5, 0.3528], ["H", 0.0, 0.8333, 0.3528], ["H", 1.0, 0.3333, 0.3528], ["Ga", 0.0036, 0.4987, 0.9997], ["Ga", 0.1631, 0.844, 0.0015], ["Ga", 0.0102, 0.9896, 0.003], ["Ga", 0.1684, 0.3277, 0.9975], ["Ga", 0.3306, 0.658, 0.9978], ["Ga", 0.3262, 0.1562, 0.005], ["Ga", 0.5018, 0.4981, 0.9985], ["Ga", 0.6633, 0.8276, 0.9996], ["Ga", 0.4995, 0.9941, 0.9997], ["Ga", 0.6708, 0.3317, 0.9989], ["Ga", 0.8284, 0.6605, 0.0026], ["Ga", 0.8404, 0.1666, 0.9996], ["N", 0.1691, 0.6731, 0.0121], ["N", 0.337, 0.9974, 0.0158], ["N", 0.1658, 0.1662, 0.0156], ["N", 0.3321, 0.4929, 0.0132], ["N", 0.497, 0.8271, 0.0138], ["N", 0.498, 0.3271, 0.0128], ["N", 0.6624, 0.6628, 0.0151], ["N", 0.8387, 0.9948, 0.0124], ["N", 0.6695, 0.1621, 0.0131], ["N", 0.835, 0.4954, 0.0146], ["N", 0.993, 0.8214, 0.0178], ["N", 0.0064, 0.3329, 0.0139], ["Ga", 0.1674, 0.6677, 0.0561], ["Ga", 0.3343, 0.9989, 0.0585], ["Ga", 0.1661, 0.1682, 0.0584], ["Ga", 0.3331, 0.4989, 0.0562], ["Ga", 0.4991, 0.8319, 0.0566], ["Ga", 0.501, 0.3342, 0.0568], ["Ga", 0.6658, 0.6665, 0.0574], ["Ga", 0.8334, 0.999, 0.0565], ["Ga", 0.6671, 0.1662, 0.0564], ["Ga", 0.8341, 0.4995, 0.0572], ["Ga", 0.9989, 0.8314, 0.0592], ["Ga", 0.0014, 0.3334, 0.0567], ["N", 0.0, 0.5, 0.0713], ["N", 0.1667, 0.8333, 0.0713], ["N", 0.0, 0.0, 0.0713], ["N", 0.1667, 0.3333, 0.0713], ["N", 0.3333, 0.6667, 0.0713], ["N", 0.3333, 0.1667, 0.0713], ["N", 0.5, 0.5, 0.0713], ["N", 0.6667, 0.8333, 0.0713], ["N", 0.5, 0.0, 0.0713], ["N", 0.6667, 0.3333, 0.0713], ["N", 0.8333, 0.6667, 0.0713], ["N", 0.8333, 0.1667, 0.0713], ["Ga", 0.0, 0.5, 0.1145], ["Ga", 0.1667, 0.8333, 0.1145], ["Ga", 0.0, 0.0, 0.1145], ["Ga", 0.1667, 0.3333, 0.1145], ["Ga", 0.3333, 0.6667, 0.1145], ["Ga", 0.3333, 0.1667, 0.1145], ["Ga", 0.5, 0.5, 0.1145], ["Ga", 0.6667, 0.8333, 0.1145], ["Ga", 0.5, 0.0, 0.1145], ["Ga", 0.6667, 0.3333, 0.1145], ["Ga", 0.8333, 0.6667, 0.1145], ["Ga", 0.8333, 0.1667, 0.1145], ["N", 0.1667, 0.6667, 0.1286], ["N", 0.3333, 1.0, 0.1286], ["N", 0.1667, 0.1667, 0.1286], ["N", 0.3333, 0.5, 0.1286], ["N", 0.5, 0.8333, 0.1286], ["N", 0.5, 0.3333, 0.1286], ["N", 0.6667, 0.6667, 0.1286], ["N", 0.8333, 1.0, 0.1286], ["N", 0.6667, 0.1667, 0.1286], ["N", 0.8333, 0.5, 0.1286], ["N", 0.0, 0.8333, 0.1286], ["N", 1.0, 0.3333, 0.1286], ["Ga", 0.1667, 0.6667, 0.1717], ["Ga", 0.3333, 1.0, 0.1717], ["Ga", 0.1667, 0.1667, 0.1717], ["Ga", 0.3333, 0.5, 0.1717], ["Ga", 0.5, 0.8333, 0.1717], ["Ga", 0.5, 0.3333, 0.1717], ["Ga", 0.6667, 0.6667, 0.1717], ["Ga", 0.8333, 1.0, 0.1717], ["Ga", 0.6667, 0.1667, 0.1717], ["Ga", 0.8333, 0.5, 0.1717], ["Ga", 0.0, 0.8333, 0.1717], ["Ga", 1.0, 0.3333, 0.1717], ["N", 0.0, 0.5, 0.1858], ["N", 0.1667, 0.8333, 0.1858], ["N", 0.0, 0.0, 0.1858], ["N", 0.1667, 0.3333, 0.1858], ["N", 0.3333, 0.6667, 0.1858], ["N", 0.3333, 0.1667, 0.1858], ["N", 0.5, 0.5, 0.1858], ["N", 0.6667, 0.8333, 0.1858], ["N", 0.5, 0.0, 0.1858], ["N", 0.6667, 0.3333, 0.1858], ["N", 0.8333, 0.6667, 0.1858], ["N", 0.8333, 0.1667, 0.1858], ["Ga", 0.0, 0.5, 0.2289], ["Ga", 0.1667, 0.8333, 0.2289], ["Ga", 0.0, 0.0, 0.2289], ["Ga", 0.1667, 0.3333, 0.2289], ["Ga", 0.3333, 0.6667, 0.2289], ["Ga", 0.3333, 0.1667, 0.2289], ["Ga", 0.5, 0.5, 0.2289], ["Ga", 0.6667, 0.8333, 0.2289], ["Ga", 0.5, 0.0, 0.2289], ["Ga", 0.6667, 0.3333, 0.2289], ["Ga", 0.8333, 0.6667, 0.2289], ["Ga", 0.8333, 0.1667, 0.2289], ["N", 0.1667, 0.6667, 0.243], ["N", 0.3333, 1.0, 0.243], ["N", 0.1667, 0.1667, 0.243], ["N", 0.3333, 0.5, 0.243], ["N", 0.5, 0.8333, 0.243], ["N", 0.5, 0.3333, 0.243], ["N", 0.6667, 0.6667, 0.243], ["N", 0.8333, 1.0, 0.243], ["N", 0.6667, 0.1667, 0.243], ["N", 0.8333, 0.5, 0.243], ["N", 0.0, 0.8333, 0.243], ["N", 1.0, 0.3333, 0.243], ["H", 0.3333, 1.0, 0.2655], ["H", 0.1667, 0.1667, 0.2655], ["H", 0.3333, 0.5, 0.2655], ["H", 0.5, 0.8333, 0.2655], ["H", 0.6667, 0.6667, 0.2655], ["H", 0.6667, 0.1667, 0.2655], ["H", 0.8333, 0.5, 0.2655], ["H", 0.0, 0.8333, 0.2655], ["H", 1.0, 0.3333, 0.2655], ["O", 0.3727, 0.9238, 0.7199], ["Sm", 0.3603, 0.4515, 0.9238], ["Sc", 0.99, 0.835, 0.6865], ["O", 0.0878, 0.2973, 0.7623], ["Sm", 0.1196, 0.0674, 0.9318], ["O", 0.8787, 0.3715, 0.9078], ["O", 0.9219, 0.4477, 0.7872], ["Sc", 0.015, 0.3266, 0.8029], ["O", 0.6575, 0.3739, 0.656], ["O", 0.9418, 0.7993, 0.8269], ["Sm", 0.5528, 0.1776, 0.9297], ["O", 0.8202, 0.8238, 0.7056], ["O", 0.1181, 0.661, 0.8322], ["O", 0.2225, 0.1638, 0.8273], ["Sm", 0.5706, 0.0951, 0.7465], ["O", 0.3353, 0.2067, 0.7691], ["O", 0.2176, 0.4427, 0.8126], ["O", 0.9942, 0.6877, 0.7191], ["O", 0.9482, 0.1725, 0.8986], ["Sc", 0.4844, 0.3419, 0.7387], ["Sc", 0.3549, 0.1027, 0.8069], ["O", 0.5259, 0.5346, 0.6571], ["O", 0.7434, 0.8225, 0.8555], ["O", 0.4704, 0.9834, 0.9598], ["Sm", 0.2841, 0.5445, 0.7544], ["O", 0.0007, 0.1415, 0.7115], ["Sc", 0.3301, 0.1474, 0.8736], ["O", 0.6185, 0.0301, 0.9054], ["O", 0.5323, 0.6796, 0.9078], ["Sm", 0.7329, 0.2488, 0.6796], ["O", 0.0133, 0.4884, 0.9598], ["Sm", 0.699, 0.292, 0.8083], ["O", 0.3288, 0.9982, 0.8476], ["O", 0.1922, 0.9134, 0.7957], ["Sc", 0.3561, 0.0492, 0.6866], ["O", 0.6849, 0.3475, 0.9593], ["Sc", 0.9483, 0.6189, 0.8114], ["O", 0.7177, 0.1362, 0.8397], ["O", 0.2512, 0.7177, 0.7673], ["Sm", 0.9324, 0.81, 0.8781], ["O", 0.1756, 0.3303, 0.6571], ["O", 0.3543, 0.3419, 0.8798], ["O", 0.4962, 0.0474, 0.7945], ["Sc", 0.6873, 0.5434, 0.6766], ["O", 0.8842, 0.8781, 0.922], ["Sc", 0.7368, 0.7048, 0.8162], ["O", 0.706, 0.0476, 0.7135], ["Sm", 0.6834, 0.7102, 0.7446], ["O", 0.9559, 0.1155, 0.8197], ["Sm", 0.3161, 0.8043, 0.8106], ["Sm", 0.7813, 0.0043, 0.9278], ["Sc", 0.7431, 0.003, 0.8105], ["O", 0.0378, 0.9837, 0.7644], ["O", 0.5334, 0.8455, 0.8302], ["O", 0.8638, 0.6791, 0.6574], ["Sm", 0.1252, 0.5884, 0.8763], ["O", 0.3343, 0.1274, 0.9195], ["O", 0.166, 0.8373, 0.6628], ["Sc", 0.0178, 0.3423, 0.9337], ["O", 0.9889, 0.3601, 0.8492], ["O", 0.3214, 0.6223, 0.9581], ["Sc", 0.9065, 0.2179, 0.738], ["O", 0.8322, 0.6788, 0.9631], ["O", 0.312, 0.1606, 0.6577], ["O", 0.1432, 0.9761, 0.974], ["O", 0.1698, 0.29, 0.956], ["O", 0.5034, 0.0301, 0.6607], ["Sc", 0.6861, 0.6811, 0.9361], ["Sc", 0.1516, 0.1613, 0.7438], ["O", 0.5137, 0.2042, 0.7109], ["Sm", 0.5123, 0.9946, 0.8619], ["O", 0.3196, 0.6715, 0.6606], ["O", 0.9939, 0.9953, 0.6592], ["O", 0.1677, 0.0128, 0.709], ["Sm", 0.0943, 0.6079, 0.6845], ["O", 0.7142, 0.5701, 0.9009], ["Sc", 0.8334, 0.2409, 0.8754], ["O", 0.1784, 0.5098, 0.713], ["Sc", 0.8212, 0.4917, 0.7473], ["O", 0.565, 0.2375, 0.8813], ["Sc", 0.5417, 0.7162, 0.8624], ["O", 0.6721, 0.5135, 0.7209], ["O", 0.786, 0.1507, 0.7771], ["Sc", 0.8287, 0.9958, 0.6843], ["O", 0.3659, 0.7601, 0.8802], ["Sm", 0.871, 0.5414, 0.9326], ["O", 0.8698, 0.1738, 0.9597], ["O", 0.3054, 0.3095, 0.7142], ["Sc", 0.0477, 0.991, 0.8069], ["Sc", 0.6122, 0.433, 0.8646], ["O", 0.6608, 0.8542, 0.6596], ["O", 0.786, 0.5, 0.839], ["Sm", 0.4939, 0.8462, 0.6895], ["Sm", 0.3431, 0.4962, 0.6851], ["O", 0.553, 0.5641, 0.8389], ["O", 0.6439, 0.8254, 0.959], ["O", 0.4781, 0.5053, 0.7656], ["O", 0.4802, 0.6771, 0.721], ["Sm", 0.3891, 0.3941, 0.8079], ["O", 0.8499, 0.3514, 0.7223], ["O", 0.8355, 0.1465, 0.6572], ["O", 0.1718, 0.4378, 0.9025], ["O", 0.0321, 0.6962, 0.9003], ["Sm", 0.1663, 0.8612, 0.7471], ["Sm", 0.432, 0.799, 0.9296], ["O", 0.9422, 0.4453, 0.6568], ["O", 0.7242, 0.8342, 0.7885], ["O", 0.8098, 0.6276, 0.7791], ["O", 0.1132, 0.0444, 0.8818], ["Sm", 0.1208, 0.2512, 0.8615], ["Sc", 0.1571, 0.1684, 0.6797], ["O", 0.5267, 0.5121, 0.9586], ["O", 0.6374, 0.3225, 0.763], ["O", 0.5071, 0.2898, 0.8278]]}, "definitions": "The barrier for holes is the channel's valence edge less the insulator's, and that for electrons is the insulator's conduction edge less the channel's. By our own rule, the glass's valence edge passes over one filled level for every 20 anions, which in oxides usually puts it 0.2 to 0.7 eV under the highest, and with nitrogen can put it further. Its conduction edge passes over up to as many empty levels that are spread over fewer than ten atoms.", "run_times": ["r²SCAN and HSE06 on the channel's crystal in our DFT code (4 atoms): 11 s on 16 vCPUs (Intel Xeon).", "melt, quench and vibrations of the glass with PET-MAD, 6 runs (100 atoms): 1,790 to 2,285 s each on 4 vCPUs (AMD EPYC).", "r²SCAN relaxation of the glass in our DFT code, 6 runs (100 atoms): 127 to 867 s each on 16 vCPUs (AMD EPYC, Intel Xeon).", "levels of the glass in our DFT code, once with HSE06 and twice with dielectric-dependent PBE0, 6 runs (100 atoms): 235 to 692 s each on 16 vCPUs (AMD EPYC, Intel Xeon).", "melt and quench of the insulator on the channel with PET-MAD, 10 runs (282 atoms): 685 to 1,820 s each on 16 vCPUs (AMD EPYC, Intel Xeon).", "r²SCAN relaxation of the stack in our DFT code, 10 runs (372 atoms): 380 to 919 s each on 16 vCPUs (AMD EPYC, Intel Xeon)."]}